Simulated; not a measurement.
{"formula": "Gd2O3", "space_group": "P-3m1", "property": "relaxed structure and formation energy", "method": {"name": "r²SCAN", "program": "dft", "known_error": "On oxides and halides in our tests, it missed measured formation enthalpies by 0.07 eV per atom and volumes by 1% on average. Its competing phases and elements may have used any of our builds. Put on one zero, their energies agreed within 0.13 meV per atom in nine of ten, but about one magnetic run in fifty ended in another state."}, "notes": ["A learned potential took the relaxation's first steps, and DFT finished it. No distortion of lower symmetry was looked for, except any that an order of spins or orbitals brings, so the crystal may be unstable against one.", "The hull is built from a list of measured and predicted phases of these elements, in the same method. Most of those were relaxed by a learned potential and then loosely by DFT, which in a few left the potential's cell as it was.", "A label such as O1 counts that element's sites, in the structure's order.", "The formation energy is relative to ferromagnetic hcp Gd and O₂ molecules.", "A real form can lie above another if it is made at high pressure or temperature. DFT can also misrank two forms, as r²SCAN puts rutile above anatase, and hcp Co above bcc.", "Its gap is called direct or indirect in the zone of the magnetic cell, which is twice as large as the crystal's primitive cell and folds its bands.", "The gap in r²SCAN is typically 20 to 30% too narrow, by our tests.", "r²SCAN can choose the wrong magnetic order, or give one to a crystal that really has none."], "caution": "Some of these results are doubtful; see the notes after them.", "values": {"formation_energy_eV_per_atom": -3.691, "energy_above_hull_meV_per_atom": 30, "cohesive_energy_eV_per_atom": 7.0, "band_gap_eV": 4.34, "gap_is_direct": false, "least_direct_gap_eV": 4.49, "density_g_per_cm3": 8.48, "volume_Å3_per_atom": 14.2, "magnetic_order": "antiferromagnetic", "kind_of_order_is_decided_in_this_method": true, "net_moment_μB_per_formula_unit": 0.0, "dimensions_of_bonding": 3, "is_polar": false, "nearest_neighbours_Å": {"Gd–O": 2.24}, "neighbours": {"Gd": "7 O (3 at 2.24, 1 at 2.35 and 3 at 2.60 Å)", "O1": "6 Gd at 2.60 Å", "O2": "4 Gd (3 at 2.24 and 1 at 2.35 Å)"}, "shortest_distances_of_other_pairs_Å": {"Gd–Gd": 3.63}, "lowest_mixture_of_other_formulas": [{"formula": "Gd7O12", "space_group": "R-3", "share_of_atoms": 0.76, "formation_energy_eV_per_atom": -3.339, "structure_is_by_analogy": true}, {"formula": "GdO", "space_group": "Fm-3m", "share_of_atoms": 0.24, "formation_energy_eV_per_atom": -2.962, "structure_is_by_analogy": true}], "energy_above_that_mixture_meV_per_atom": -442}, "measured": ["Measured on Gd2O3 (bixbyite, Ia-3): band gap 5.3 eV.", "Measured on Gd2O3 (Ia-3): band gap 5.6 eV.", "Measured on Gd2O3 (Ia-3): band gap 5.2 eV.", "Measured on Gd2O3 (Ia-3): density 7.4 g/cm³ (298 K).", "Measured on Gd2O3 (Ia-3): density 7.4 g/cm³ (approximate).", "Measured on Gd2O3 (phase not stated): density 7.41 g/cm³ (theoretical (fully dense)).", "Measured on Gd2O3 (cubic, Ia-3): formation enthalpy -1826.9 kJ/mol (298 K).", "Measured on Gd2O3 (Ia-3): formation enthalpy -1819.6 kJ/mol, or -3.7718 eV/atom (298.15 K).", "Measured on Gd2O3 (phase not stated): formation enthalpy -1816 kJ/mol (from heat of combustion of Gd metal, per Gd atom).", "Measured on Gd2O3 (C2/m): optical gap 5.1 eV (roughly, at an unstated temperature, by electron energy-loss spectroscopy, on a thinned polycrystal).", "Measured on Gd2O3 (Ia-3): volume 15.80 Å³/atom (293 K, diffraction).", "Measured on Gd2O3 (Ia-3): volume 15.70 Å³/atom (diffraction)."], "structure": {"cell": {"a": 3.726, "c": 5.902}, "sites": [["Gd", "2d", "1/3", "2/3", 0.2481], ["O", "1a", 0, 0, 0], ["O", "2d", "1/3", "2/3", 0.6457]], "relaxed_in": "r²SCAN", "before_relaxation": {"source": "a calculated one from the Materials Project", "space_group": "P-3m1", "cell": {"a": 3.729, "c": 5.894}, "sites": [["Gd", "2d", "1/3", "2/3", 0.2479], ["O", "1a", 0, 0, 0], ["O", "2d", "1/3", "2/3", 0.6457]]}}, "notes_on_the_results": {"notes": ["Through its 7 O, Gd shares edges with 12 Gd, and corners with 3 Gd.", "The crystal lies 30 meV per atom above another structure of this formula, a measured one (COD 4004084) in space group Ia-3. That structure has a formation energy of −3.722 eV per atom and 15.7 Å³ per atom, and is listed with 40 atoms in its primitive cell. On its own mesh of k-points, that structure's gap is 3.9 eV in r²SCAN (a full calculation may find another magnetic order, and a gap that differs by about 1 eV).", "The relaxed crystal is itself among the listed phases, one from the Materials Project, and the Materials Project or the COD lists a sample in its space group."]}, "run_times": {"relaxation_and_ground_state": ["r²SCAN single point, 12 runs (spin-polarised): from 5 s (5 atoms, 144 k-points, light settings) to 45 s (10 atoms, 400 k-points) on 4 vCPUs, summing to 2.5 min.", "r²SCAN relaxation (5 atoms, 144 k-points, spin-polarised, 5 steps): 12 s on 4 vCPUs (Intel Xeon Platinum 8375C).", "r²SCAN single point with band energies, 2 runs (10 atoms, 400 k-points, spin-polarised): 19 s (bands at 13 k-points) and 41 s (bands at 113 k-points) on 4 vCPUs.", "Together these used 15 vCPU-minutes."]}}